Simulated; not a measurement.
{"formula": "Y4As3", "space_group": "R-3m", "property": "one free layer's structure and bands, and the energy to peel it off the crystal", "method": {"name": "r²SCAN+rVV10", "program": "dft", "known_error": "Layers with moments or a Hubbard U are all but untested against measurement, and in our tests of r²SCAN+rVV10 on others its exfoliation energies lay within the wide scatter of measurements for three crystals and 35% under the one measurement for a fourth, and of gapless layers only graphene has been compared, whose work function it put 0.3 eV too low."}, "notes": ["The layer's values leave out spin–orbit coupling.", "r²SCAN can give a metal moments that the real one lacks, so the layer's may be false, and so may the bands that it has with them.", "The layer was relaxed with about 14 Å of vacuum between its images, keeping its symmetry, and wasn't tested for distortions or unstable vibrations. Its cell is converged to about 0.3% by its stress, with any steps made between relaxations in fixed cells.", "The space group and the ground state are the bulk crystal's, as are the sizes of the errors in the later notes, though their warnings about the method hold for the layer too."], "caution": "Some of these results are doubtful; see the notes after them.", "structure": {"free_layer": {"layer_group_in_its_standard_setting": "p-3m1", "cell": {"a": 4.07, "b": 4.07, "gamma": 120.0}, "columns": ["element", "x", "y", "height_Å", "moment_within_its_sphere_μB"], "atoms": [["Y", 0.0, 0.0, -4.875, 0.2], ["Y", 0.6667, 0.3333, -1.623, 0.02], ["Y", 0.3333, 0.6667, 1.623, 0.02], ["Y", 0.0, 0.0, 4.875, 0.2], ["As", 0.3333, 0.6667, -3.377, 0.01], ["As", 0.0, 0.0, 0.0, 0.0], ["As", 0.6667, 0.3333, 3.377, 0.01]], "relaxed_in": "r²SCAN+rVV10"}, "bulk_crystal": {"cell": {"a": 4.079, "c": 38.669}, "sites": [["Y", "6c", 0, 0, 0.1267], ["Y", "6c", 0, 0, 0.3754], ["As", "3a", 0, 0, 0], ["As", "6c", 0, 0, 0.2464]], "relaxed_in": "r²SCAN+rVV10", "starting_structure": "a calculated one from the Alexandria database"}}, "values": {"exfoliation_energy_meV_per_Å2": 111.0, "exfoliation_energy_meV_per_atom": 228, "layer_band_gap_eV": 0.0, "layer_states_at_fermi_level_per_eV_per_atom": 0.27, "layer_work_function_eV": 3.33, "layer_magnetic_order": "ferromagnetic", "layer_net_moment_μB_per_formula_unit": 2.09, "layer_thickness_between_outermost_nuclei_Å": 9.75, "layer_strain_when_freed_percent": -0.2, "layer_spacing_in_the_crystal_Å": 12.89, "shortest_contact_between_layers_Å": 3.89}, "ground_state": {"method": "r²SCAN+rVV10", "program": "dft", "energy_above_hull_meV_per_atom": 55, "magnetic_order": "none"}, "notes_on_the_results": {"notes": ["Those differ slightly, which adds to the error of any difference between the runs, and can by itself fail a check.", "Unlike the crystal, the free layer has moments, from a start with parallel spins, which alone was tried.", "The shortest contact between the crystal's layers is Y–Y, which may be partly a chemical bond, unlike those in the van der Waals crystals of our tests.", "The remaining notes are on the crystal's structure and ground state.", "An estimate puts this formula's other structure higher. It rests on a stored DFT result in the DFT code's r²SCAN, shifted by a fit to the scale of the DFT code's r²SCAN+rVV10. Only the shift depends on a structure that a learned potential relaxed."]}, "run_times": {"this_property": ["r²SCAN+rVV10 single point, 8 runs (7 atoms): from 9 s (196 k-points, spin-polarised, cell with vacuum) to 23 s (1,176 k-points) on 16 vCPUs (AMD EPYC), summing to 1.9 min.", "r²SCAN+rVV10 single point (7 atoms, 196 k-points, cell with vacuum): 23 s on 4 vCPUs (AMD EPYC).", "r²SCAN+rVV10 relaxation in a fixed cell, 3 runs (7 atoms, 196 k-points, spin-polarised, cell with vacuum): from 14 s (5 steps) to 16 s (4 steps) on 16 vCPUs (AMD EPYC), summing to 45 s.", "r²SCAN+rVV10 single point with band energies (7 atoms, 196 k-points, bands at 104 k-points, spin-polarised, cell with vacuum): 16 s on 16 vCPUs (AMD EPYC).", "Together these used 48 vCPU-minutes."]}}